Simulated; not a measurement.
{"material": "P4/nmm TaMoN(001) on Pbam Ti₉Se₂(010)", "family": "joints between two conductors", "design": {"substrate": "Ti9Se2", "film": "TaMoN", "fit": 1}, "method": "One abrupt interface between two stoichiometric slabs in vacuum, at 0 K, with the film strained to the substrate. Indices are on the axes of each space group's standard setting. Each crystal was relaxed beforehand in r²SCAN+rVV10 in VASP. The learned potential PET-MAD ranked its faces and endings, and with D3 chose the arrangement, and but for magnetic metals and some other magnets set the film's thinning and inner displacements and each slab's far face, which DFT holds as they are. r²SCAN+rVV10 in our DFT code (PAW, 480 eV, dipole correction) relaxed up to 6 Å on each side of the interface, and the same atoms of each slab alone, for up to three pairs of endings. The values are those of the pair with the highest work of separation less the cost of its two cuts, which is the potential's less what the bare slabs gain in DFT.", "check_against_measurements": {"summary": "The works were compared with published values for 30 pairs. The 6 pairs of solid elements, whose values rest on estimated surface energies, were 0.27 J/m² off (root mean square), but the 24 of a metal on a carbide, nitride or boride, mostly measured as liquid drops and then raised by 28% (the median by which the solid metals' calculated surface energies exceed their liquids' measured surface tensions), were 1.3 J/m² too high on average, and their differences hardly beat predicting none (1.15 against 1.26 J/m²). The work functions of 41 faces, nearly all of elements, were 0.31 eV off, and 0.11 eV too low on average. Works between other compounds, and the distance, are unchecked. About a fifth of the library was added after this comparison: most of its magnets, ordered alloys and semimetals, every crystal of over 24 atoms, and those with Pr, Nd or a noble gas.", "properties": {"work of separation": {"bar": "missed, with an error in a change of 1.18 J/m², against a bar of 0.45 and 1.44 for predicting no change", "least_change_taken_as_resolved": "1.45 J/m²"}, "contact potential": {"bar": "missed, with an error in a change of 0.41 eV, against a bar of 0.30 and 0.82 for predicting no change", "least_change_taken_as_resolved": "0.45 eV"}}}, "warnings": ["Nothing tests how far the two crystals would react in time, or whether this interface could be grown. Other faces, endings or oxygen contents can give very different values."], "substrate": {"formula": "Ti9Se2", "space_group": "Pbam", "lattice_lengths_A": [6.796, 15.381, 3.469], "face": "(010)", "cells_in_the_ending": 1, "outer_planes_before_relaxing": "TiSe, Ti at 1.1 Å, Ti at 2.0 Å, Ti at 2.4 Å", "on_the_relaxed_bare_face": "each element's outermost atom lies at a depth of 0.0 Å for Se and 0.3 Å for Ti", "bare_work_function_eV": 4.03}, "film": {"formula": "TaMoN", "space_group": "P4/nmm", "lattice_lengths_A": [3.072, 3.072, 7.81], "face": "(001)", "cells_in_the_ending": 1, "outer_planes_before_relaxing": "N, Ta at 0.3 Å, Mo at 2.2 Å", "on_the_relaxed_bare_face": "each element's outermost atom lies at a depth of 0.0 Å for N, 0.4 Å for Ta and 2.2 Å for Mo", "note": "The lattice lengths are the unstrained crystal's, and the bare levels the strained film's.", "bare_work_function_eV": 2.68}, "fit": "5 cells of TaMoN(001) on 2 of Ti₉Se₂(010), with [2-10] along [100], in 47.1 Å² and 104 atoms; the film is strained by +1.0% and −1.1% in the plane and +0.2% along its normal", "values": {"work_of_separation_J_per_m2": 2.14, "shortest_distance_across_A": 2.13, "contact_potential_eV": -1.35}, "standard_errors": {}, "definitions": {"work_of_separation_J_per_m2": "The energy to part the interface into two relaxed slabs, with the film still strained.", "shortest_distance_across_A": "The shortest distance between an atom of the substrate and one of the film.", "contact_potential_eV": "The film's work function less the substrate's, on the bare faces that join."}, "search": ["the learned potential PET-MAD, with D3's dispersion, relaxed 32 placings, and has a work of separation of 2.23 J/m² for this one", "Ti₉Se₂ ends, before relaxing and in one cell of its face, in TiSe, Ti at 1.1 Å, Ti at 2.0 Å, Ti at 2.4 Å", "TaMoN ends, before relaxing and in one cell of its face, in N, Ta at 0.3 Å, Mo at 2.2 Å"], "other_endings": [], "bonding": "shortest distance across 2.13 Å (N–Ti, the film's atom first); contacts within 1.17 times their covalent radii and 0.7 Å of both atoms' shortest: N–Ti 8.5 per nm² at 2.13–2.59 Å, Ta–Se 4.2 per nm² at 2.72–2.75 Å, Ta–Ti 6.4 per nm² at 2.77–3.21 Å", "structure": {"cell_A": [[0.0, 6.796, 0.0], [-6.938, 0.0, 0.0], [0.0, 0.0, 43.2]], "symbols": "Ti Se Ti Ti Ti Ti Ti Ti Ti Se Ti Ti Se Ti Ti Ti Ti Ti Ti Ti Se Ti Ti Se Ti Ti Ti Ti Ti Ti Ti Se Ti Ti Se Ti Ti Ti Ti Ti Ti Ti Se Ti N Ta Mo Mo Ta N N Ta Mo Mo Ta N N Ta Mo Mo Ta N N Ta Mo Mo Ta N N Ta Mo Mo Ta N N Ta Mo Mo Ta N N Ta Mo Mo Ta N N Ta Mo Mo Ta N N Ta Mo Mo Ta N N Ta Mo Mo Ta N", "substrate_atoms": 44, "positions_from_the_learned_potential_A": [[-3.47, 1.94, 7.16], [-1.74, 6.76, 6.97], [-1.73, 4.1, 7.85], [-3.47, 6.1, 8.78], [-1.73, 1.54, 9.19], [-3.47, 3.45, 9.85], [-1.73, 5.3, 10.82], [-3.47, 0.72, 11.19], [-1.73, 2.74, 12.08], [-1.73, 0.12, 12.97], [-3.47, 4.89, 13.16], [-3.47, 1.49, 14.41], [-1.73, 3.52, 14.6], [-1.73, 6.14, 15.48], [-3.47, 4.13, 16.34], [-1.72, 1.84, 16.73], [-3.51, 0.13, 17.95], [-1.7, 5.08, 18.23], [-3.43, 2.75, 18.66], [-1.78, 0.81, 20.14], [-1.76, 3.57, 20.32], [-3.59, 5.41, 20.57], [-0.01, 1.94, 7.16], [-5.21, 6.76, 6.97], [-5.2, 4.1, 7.85], [-0.0, 6.1, 8.78], [-5.2, 1.54, 9.19], [-6.94, 3.45, 9.85], [-5.2, 5.3, 10.82], [-6.94, 0.72, 11.19], [-5.2, 2.74, 12.08], [-5.2, 0.12, 12.97], [0.0, 4.89, 13.16], [0.0, 1.49, 14.41], [-5.2, 3.52, 14.6], [-5.2, 6.14, 15.48], [-0.0, 4.11, 16.35], [-5.21, 1.88, 16.71], [-6.9, 0.16, 18.02], [-5.23, 4.99, 18.2], [-0.0, 2.71, 18.76], [-5.1, 0.85, 20.38], [-5.15, 3.45, 20.3], [-0.02, 5.4, 20.55], [-0.3, 1.84, 36.23], [-1.0, 6.6, 35.87], [-0.31, 1.84, 34.04], [-1.0, 6.6, 32.55], [-0.3, 1.85, 30.71], [-0.99, 6.61, 30.38], [-0.3, 1.85, 28.45], [-0.99, 6.61, 28.12], [-0.31, 1.83, 26.28], [-1.0, 6.6, 24.72], [-0.31, 1.84, 22.91], [-0.96, 6.59, 22.41], [-4.47, 3.2, 36.23], [-5.16, 1.17, 35.87], [-4.47, 3.2, 34.04], [-5.16, 1.16, 32.55], [-4.46, 3.21, 30.71], [-5.16, 1.17, 30.38], [-4.46, 3.21, 28.45], [-5.16, 1.17, 28.12], [-4.47, 3.2, 26.29], [-5.17, 1.17, 24.76], [-4.5, 3.21, 22.94], [-5.18, 1.2, 22.53], [-5.85, 5.92, 36.23], [-6.55, 3.88, 35.87], [-5.86, 5.92, 34.04], [-6.55, 3.88, 32.55], [-5.85, 5.93, 30.71], [-6.54, 3.89, 30.38], [-5.85, 5.93, 28.45], [-6.54, 3.89, 28.12], [-5.86, 5.93, 26.28], [-6.56, 3.89, 24.82], [-5.78, 5.97, 22.93], [-6.57, 3.91, 22.68], [-3.08, 0.48, 36.23], [-3.77, 5.24, 35.87], [-3.08, 0.48, 34.04], [-3.78, 5.24, 32.55], [-3.08, 0.49, 30.71], [-3.77, 5.25, 30.38], [-3.08, 0.49, 28.45], [-3.77, 5.25, 28.12], [-3.08, 0.48, 26.28], [-3.76, 5.25, 24.79], [-3.09, 0.5, 22.84], [-3.73, 5.21, 22.62], [-1.69, 4.56, 36.23], [-2.38, 2.52, 35.87], [-1.69, 4.56, 34.04], [-2.39, 2.52, 32.55], [-1.69, 4.57, 30.71], [-2.38, 2.53, 30.38], [-1.69, 4.57, 28.45], [-2.38, 2.53, 28.12], [-1.69, 4.57, 26.28], [-2.39, 2.51, 24.84], [-1.68, 4.51, 22.95], [-2.41, 2.5, 22.74]], "relaxed_positions_A": [[-3.47, 1.94, 7.16], [-1.74, 6.76, 6.97], [-1.73, 4.1, 7.85], [-3.47, 6.1, 8.78], [-1.73, 1.54, 9.19], [-3.47, 3.45, 9.85], [-1.73, 5.3, 10.82], [-3.47, 0.72, 11.19], [-1.73, 2.74, 12.08], [-1.73, 0.12, 12.97], [-3.47, 4.89, 13.16], [-3.47, 1.49, 14.41], [-1.73, 3.52, 14.6], [-1.73, 6.14, 15.48], [-3.47, 4.15, 16.37], [-1.74, 1.85, 16.78], [-3.5, 0.19, 17.92], [-1.72, 5.13, 18.18], [-3.43, 2.77, 18.71], [-1.77, 0.9, 20.22], [-1.77, 3.72, 20.35], [-3.6, 5.56, 20.54], [-0.01, 1.94, 7.16], [-5.21, 6.76, 6.97], [-5.2, 4.1, 7.85], [-0.0, 6.1, 8.78], [-5.2, 1.54, 9.19], [-6.94, 3.45, 9.85], [-5.2, 5.3, 10.82], [-6.94, 0.72, 11.19], [-5.2, 2.74, 12.08], [-5.2, 0.12, 12.97], [0.0, 4.89, 13.16], [0.0, 1.49, 14.41], [-5.2, 3.52, 14.6], [-5.2, 6.14, 15.48], [0.0, 4.11, 16.39], [-5.2, 1.86, 16.74], [-6.92, 0.21, 17.94], [-5.23, 5.08, 18.17], [-0.02, 2.72, 18.85], [-5.15, 0.92, 20.4], [-5.14, 3.55, 20.33], [-0.02, 5.56, 20.47], [-0.3, 1.88, 36.28], [-0.99, 6.64, 35.92], [-0.3, 1.89, 34.09], [-1.0, 6.64, 32.6], [-0.3, 1.89, 30.77], [-0.99, 6.65, 30.43], [-0.3, 1.89, 28.5], [-0.99, 6.65, 28.17], [-0.3, 1.88, 26.32], [-1.0, 6.65, 24.76], [-0.3, 1.87, 22.9], [-0.98, 6.62, 22.44], [-4.46, 3.24, 36.28], [-5.16, 1.21, 35.92], [-4.47, 3.24, 34.09], [-5.16, 1.21, 32.6], [-4.46, 3.25, 30.77], [-5.16, 1.21, 30.43], [-4.46, 3.25, 28.5], [-5.16, 1.21, 28.17], [-4.46, 3.25, 26.33], [-5.16, 1.21, 24.8], [-4.51, 3.26, 22.97], [-5.16, 1.24, 22.58], [-5.85, 5.96, 36.28], [-6.54, 3.92, 35.92], [-5.85, 5.96, 34.09], [-6.55, 3.92, 32.6], [-5.85, 5.97, 30.77], [-6.54, 3.93, 30.43], [-5.85, 5.97, 28.5], [-6.54, 3.93, 28.17], [-5.85, 5.97, 26.32], [-6.54, 3.94, 24.85], [-5.8, 6.01, 22.95], [-6.56, 3.95, 22.72], [-3.08, 0.53, 36.28], [-3.77, 5.28, 35.92], [-3.08, 0.53, 34.09], [-3.78, 5.28, 32.6], [-3.07, 0.53, 30.77], [-3.77, 5.29, 30.43], [-3.07, 0.53, 28.5], [-3.77, 5.29, 28.17], [-3.07, 0.53, 26.32], [-3.76, 5.29, 24.81], [-3.08, 0.55, 22.89], [-3.75, 5.28, 22.64], [-1.69, 4.6, 36.28], [-2.38, 2.57, 35.92], [-1.69, 4.6, 34.09], [-2.39, 2.56, 32.6], [-1.69, 4.61, 30.77], [-2.38, 2.57, 30.43], [-1.69, 4.61, 28.5], [-2.38, 2.57, 28.17], [-1.69, 4.62, 26.32], [-2.38, 2.56, 24.86], [-1.68, 4.55, 22.97], [-2.41, 2.56, 22.75]], "largest_force_eV_per_A": 0.037}, "run_times": ["structure search with the learned potential PET-MAD and D3 (104 atoms): 146 s on 16 vCPUs (AMD EPYC).", "r²SCAN+rVV10 relaxation of a slab in our DFT code, 3 runs (44 to 104 atoms): 151 to 493 s each on 16 vCPUs (Intel Xeon).", "r²SCAN+rVV10 single point of a slab in our DFT code, 3 runs (44 to 104 atoms): 87 to 543 s each on 16 vCPUs (Intel Xeon)."]}